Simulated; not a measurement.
{"formula": "Tl2Mn2TiSe4", "space_group": "C2/m", "property": "relaxed structure and formation energy", "method": {"name": "r²SCAN", "program": "our DFT code", "known_error": "On compounds other than oxides and halides in our tests, it missed measured formation enthalpies by 0.06 eV per atom and volumes by 1.6% on average. Its competing phases and elements may have used any of our builds. Put on one zero, their energies agreed within 0.13 meV per atom in nine of ten, but about one magnetic run in fifty ended in another state."}, "notes": ["A learned potential took the relaxation's first steps, and DFT finished it. No distortion of lower symmetry was looked for, except any that an order of spins or orbitals brings, so the crystal may be unstable against one.", "The values with spin–orbit coupling rest on a further run, with no atom moved and the spins started along c. All the others leave it out. In our tests on six compounds, our DFT code and VASP differed by 0.01 eV per atom on average in the coupling's effect on the formation energy.", "The hull is built from a list of measured and predicted phases of these elements, in the same method. Most of those were relaxed by a learned potential and then loosely by DFT, which in a few left the potential's cell as it was.", "In our tests the cohesive energies of 22 transition metals missed by 0.4 eV per atom on average, and a compound carries its elements' errors in proportion.", "Without spin–orbit coupling, which lowers free atoms of Tl, Pb, Bi and Po, the cohesive energy is too high.", "A label such as Se1 counts that element's sites, in the structure's order.", "Our list of phases has no other structure of this formula, so none was compared.", "Its gap is called direct or indirect in the zone of the magnetic cell, which is twice as large as the crystal's primitive cell and folds its bands.", "r²SCAN can choose the wrong magnetic order, or give one to a crystal that really has none."], "caution": "Some of these results are doubtful; see the notes after them.", "structure": {"cell": {"a": 14.635, "b": 3.968, "c": 7.868, "beta": 106.37}, "sites": [["Tl", "4i", 0.1278, 0, 0.5493], ["Mn", "4i", 0.3299, 0, 0.0261], ["Ti", "2a", 0, 0, 0], ["Se", "4i", 0.1972, 0, 0.1773], ["Se", "4i", 0.4905, 0, 0.2312]], "relaxed_in": "r²SCAN", "before_relaxation": {"source": "a calculated one from the Alexandria database", "space_group": "C2/m", "cell": {"a": 14.6, "b": 3.887, "c": 7.896, "beta": 107}, "sites": [["Tl", "4i", 0.1359, 0, 0.5713], ["Mn", "4i", 0.331, 0, 0.0361], ["Ti", "2a", 0, 0, 0], ["Se", "4i", 0.1894, 0, 0.1737], ["Se", "4i", 0.4942, 0, 0.2304]]}}, "values": {"formation_energy_eV_per_atom": -0.86, "energy_above_hull_meV_per_atom": 31, "cohesive_energy_eV_per_atom": 3.68, "band_gap_eV": 0.49, "gap_is_direct": false, "least_direct_gap_eV": 0.52, "density_g_per_cm3": 6.69, "volume_Å3_per_atom": 24.35, "magnetic_order": "antiferromagnetic", "kind_of_order_is_decided_in_this_method": true, "net_moment_μB_per_formula_unit": 0.0, "formation_energy_with_spin_orbit_eV_per_atom": -0.827, "band_gap_with_spin_orbit_eV": 0.45, "dimensions_of_bonding": 3, "is_polar": false, "nearest_neighbours_Å": {"Mn–Se": 2.45, "Ti–Se": 2.72, "Tl–Se": 3.36}, "neighbours": {"Tl": "7 Se at 3.36 to 3.47 Å and 1 Tl at 3.60 Å", "Mn": "4 Se (1 at 2.45, 2 at 2.51 and 1 at 2.55 Å), 2 Mn at 3.01 Å and 2 Ti at 3.23 Å [MnSe₄ tetrahedron, angles 104 to 114°]", "Ti": "6 Se (4 at 2.72 and 2 at 2.83 Å) and 4 Mn at 3.23 Å [TiSe₆ octahedron, angles 85 to 95°]", "Se1": "3 Mn (2 at 2.51 and 1 at 2.55 Å), 1 Ti at 2.83 Å and 3 Tl (1 at 3.36 and 2 at 3.47 Å)", "Se2": "1 Mn at 2.45 Å, 2 Ti at 2.72 Å and 4 Tl (2 at 3.38 and 2 at 3.41 Å)"}, "shortest_distances_of_other_pairs_Å": {"Tl–Mn": 3.78, "Ti–Ti": 3.97}, "lowest_mixture_of_other_formulas": [{"formula": "Tl2Mn3Se4", "space_group": "P2/c", "share_of_atoms": 0.667, "formation_energy_eV_per_atom": -0.798, "structure_is_by_analogy": true}, {"formula": "TlTi9Se12", "space_group": "R-3", "share_of_atoms": 0.272, "formation_energy_eV_per_atom": -1.319, "structure_is_by_analogy": true}, {"formula": "Tl", "share_of_atoms": 0.062}], "energy_above_that_mixture_meV_per_atom": 31}, "notes_on_the_results": {"notes": ["Through its 7 Se, Tl shares faces with 3 Tl and 1 Ti, edges with 4 Tl, 3 Mn and 1 Ti, and corners with 7 Mn and 6 Ti. Through its 4 Se, Mn shares edges with 3 Tl, 2 Mn and 2 Ti, and corners with 7 Tl, 2 Mn (Mn–Se–Mn 104°) and 1 Ti. Through its 6 Se, Ti shares faces with 2 Tl, edges with 2 Tl, 4 Mn and 2 Ti, and corners with 12 Tl and 2 Mn.", "The formation energy is relative to hcp Tl, antiferromagnetic δ-Mn (lower in r²SCAN than its usual form), ω-Ti (lower in r²SCAN than its usual form) and trigonal Se.", "Spin–orbit coupling changes the gap by at most a third, and on average narrows the direct gaps by under a third of the least one, so the bands are taken not to be inverted by it. Its band edges weren't searched for again with spin–orbit coupling, so its gap with that may be too wide.", "Without a U, the gap in r²SCAN of a compound with moments on an open d shell can be several times too narrow."]}, "run_times": {"relaxation_and_ground_state": ["The learned potential PET-OMat, first guess at the structure, which DFT may not use (9 atoms): 9 s on 4 vCPUs (AMD EPYC).", "Our DFT code, r²SCAN single point, 2 runs (9 atoms, spin-polarised): 56 s (60 k-points) and 61 s (96 k-points, light settings) on 4 vCPUs (Intel Xeon).", "Our DFT code, r²SCAN relaxation, 4 runs (spin-polarised): from 20 s (9 atoms, 200 k-points, 2 steps) to 86 s (18 atoms, 48 k-points, 7 steps) on 16 vCPUs (Intel Xeon), summing to 3.5 min.", "Our DFT code, r²SCAN single point, 25 runs (spin-polarised): from 12 s to 68 s (both of those: 18 atoms, 48 k-points, light settings) on 16 vCPUs (Intel Xeon), summing to 10 min.", "Our DFT code, r²SCAN single point, 6 runs (9 atoms, spin-polarised, light settings): from 17 s to 47 s (both of those: 96 k-points) on 4 vCPUs (Intel Xeon), summing to 2.6 min.", "Our DFT code, r²SCAN single point with band energies, 3 runs (18 atoms, spin-polarised): from 25 s (96 k-points, bands at 14 k-points) to 54 s (96 k-points, bands at 115 k-points) on 16 vCPUs (Intel Xeon), summing to 2.1 min.", "Our DFT code, r²SCAN+SOC single point with band energies (18 atoms, 40 k-points, bands at 13 k-points): 2.0 min on 16 vCPUs (Intel Xeon).", "Together these used 5.1 vCPU-hours."]}}